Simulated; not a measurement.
{"material": "amorphous Ga₈₅Si₁₅ oxide", "nominal_atomic_percent": {"Ga": 33.01, "O": 61.17, "Si": 5.83}, "how_its_cells_were_made": "The learned potential PET-MAD-S 1.6 cooled 6 melts of about 103 atoms (starting temperature 2900 to 3100 K) at 64 to 69 K/ps, with its pressure corrected to DFT's, to 45% of their starting temperature, and then to 300 K in a few ps. VASP, in r²SCAN+rVV10 without spin, then relaxed each glass's atoms and volume at 0 K. Springs kept the hot anions from pairing. So fast a quench leaves more disorder than a real glass has, and the composition may really crystallise or unmix.", "cell": "Number 5 of 6. One cell's values scatter about the glass's.", "atoms_in_the_cell": {"Ga": 34, "O": 63, "Si": 6}, "structure": {"method": "A learned potential's quench, last relaxed in r²SCAN+rVV10 by our DFT code.", "cubic_cell_side_angstrom": 10.689, "positions_angstrom": {"Ga": [[6.57, 7.25, 0.74], [7.12, 9.97, 9.78], [0.37, 5.56, 6.46], [9.48, 9.6, 1.85], [6.08, 4.22, 10.08], [4.22, 3.94, 7.35], [3.54, 9.93, 3.71], [10.28, 0.57, 9.61], [1.22, 2.49, 8.08], [3.22, 2.71, 2.5], [5.44, 6.82, 8.47], [2.8, 10.62, 9.22], [6.82, 2.82, 5.66], [0.35, 8.85, 7.2], [5.34, 0.45, 1.15], [8.3, 2.43, 10.23], [3.71, 9.67, 6.88], [1.28, 5.05, 3.6], [7.6, 5.4, 3.03], [4.47, 5.29, 1.96], [3.97, 8.35, 0.32], [6.75, 0.06, 3.63], [1.75, 0.26, 1.16], [2.81, 4.6, 9.96], [0.47, 3.16, 1.13], [3.3, 6.86, 5.13], [2.73, 7.26, 8.18], [9.59, 9.37, 4.77], [6.58, 2.7, 2.39], [8.31, 7.16, 7.15], [5.54, 1.46, 8.45], [9.14, 3.85, 7.54], [1.16, 6.5, 0.55], [10.39, 1.06, 6.1]], "O": [[0.2, 3.7, 2.84], [4.1, 0.4, 8.01], [10.65, 8.7, 3.05], [10.41, 4.84, 4.81], [6.33, 6.07, 9.89], [8.45, 9.85, 3.38], [2.75, 3.45, 8.55], [4.1, 2.59, 6.14], [8.42, 0.64, 9.74], [8.23, 7.76, 8.89], [10.24, 1.93, 4.51], [7.09, 3.29, 0.62], [4.26, 8.11, 9.13], [4.93, 6.31, 4.63], [9.28, 5.67, 7.2], [6.66, 1.45, 6.96], [3.5, 0.02, 5.39], [7.87, 6.66, 1.79], [1.31, 4.61, 0.39], [0.44, 10.01, 5.72], [4.06, 5.72, 7.83], [2.75, 8.15, 3.89], [1.45, 1.09, 9.47], [5.98, 8.94, 0.24], [0.33, 4.01, 7.52], [2.02, 10.04, 2.72], [8.6, 9.0, 0.32], [7.06, 0.83, 1.89], [3.75, 7.92, 6.56], [6.32, 9.99, 5.31], [6.45, 1.91, 4.14], [4.78, 2.11, 1.81], [10.3, 9.34, 8.91], [1.98, 2.05, 1.3], [6.79, 9.78, 7.93], [8.6, 3.3, 5.8], [5.93, 4.39, 6.17], [1.16, 6.58, 2.52], [8.68, 0.04, 6.02], [1.68, 1.63, 6.46], [5.96, 4.52, 2.7], [5.06, 10.1, 2.77], [4.36, 4.47, 0.26], [10.35, 7.09, 10.48], [3.4, 10.29, 0.26], [8.38, 3.7, 3.22], [2.14, 8.16, 1.08], [2.16, 9.33, 8.03], [9.48, 8.13, 6.14], [2.02, 5.59, 5.28], [1.08, 7.12, 7.28], [2.68, 1.86, 3.98], [5.34, 3.25, 8.69], [3.02, 4.52, 2.82], [7.96, 3.59, 8.87], [2.41, 6.42, 9.8], [10.08, 2.41, 10.61], [5.86, 0.72, 10.07], [0.02, 10.53, 0.77], [10.19, 1.58, 7.88], [7.54, 6.06, 4.74], [6.47, 6.87, 6.9], [4.76, 7.04, 1.45]], "Si": [[7.16, 10.58, 6.56], [9.67, 3.44, 4.26], [9.46, 8.21, 9.82], [2.98, 1.64, 5.51], [6.18, 5.89, 5.54], [1.55, 8.27, 2.68]]}}, "density": {"method": "The volume that VASP's r²SCAN+rVV10 gave after the learned potential's quench.", "known_error": "It was 4% from the measured density (root mean square) in 45 oxide glasses and dense films.", "g_per_cm3": 4.82}, "thermal_conductivity": {"method": "Calculated by the harmonic theory of Allen and Feldman, in r²SCAN+rVV10 without spin, by our plane-wave PAW DFT code. That relaxed the cell's atoms again at its volume, to 0.003 eV/Å, and found its force constants by perturbation theory, at 500 eV and Γ. They were interpolated to 4×4×4 wavevectors, with the long-ranged forces of the Born charges. A mode's diffusivity sums its couplings to the others by the heat flux, and we gave that sum's delta function a Gaussian's standard deviation of 1.1 meV, which is four spacings of the lower half of the modes. The modes have Bose–Einstein statistics, and the structure is frozen at every temperature. Anharmonicity, the long free paths of sound waves, any electrons' heat and a film's interfaces are left out.", "known_error": "It usually reads low, and it failed its check on films. For about 55 bulk oxide glasses at room temperature, it gave a median 0.8 of the measured value, and 0.65 to 1.1 for eight in ten. About a quarter of those were measured as diffusivities, which we multiplied by our own heat capacities. For 19 oxide and nitride films the median was 0.8 too, but that range was 0.5 to 1.6, and it predicted the changes between one laboratory's films no better than assuming none. In–Zn and In–Ga–Zn oxides read 0.45 to 0.75, and no oxide of Hf or Zr could be checked. Other temperatures are nearly unchecked, and the cold values can be much lower still, as Si₃N₄'s was at 100 K.", "at_300_k_w_per_m_k": 0.841, "along_x_y_and_z_at_300_k_w_per_m_k": [0.813, 0.818, 0.891], "by_temperature_w_per_m_k": {"100 K": 0.464, "150 K": 0.621, "200 K": 0.722, "250 K": 0.792, "300 K": 0.841, "400 K": 0.902, "500 K": 0.937, "600 K": 0.959}}, "dielectric_response": {"method": "Perturbation theory in r²SCAN+rVV10 by our DFT code, on a shifted 2×2×2 mesh, with the ions' part from the harmonic modes at Γ. One soft mode can dominate that part in a cell.", "known_error": "These weren't themselves checked against measurements. In 356 oxide cells both constants were a median 2% above those of a method in VASP, whose static constant erred by about 25% against measured oxides. That one was 1.6 to 1.8 times too high for five of nine films with much La or Zr, and only 0.4 to 0.6 of the four highest measured constants, those of Nb₂O₅, SrTa₂O₆, LaLuO₃ and a bismuth borate.", "electronic_dielectric_constant": 3.34, "static_dielectric_constant": 10.6, "mean_born_charges_e": {"Ga": 2.96, "O": -1.92, "Si": 3.36}}, "run_times": ["r²SCAN+rVV10 relaxation, perturbation theory with a field and Allen–Feldman sums in our DFT code (103 atoms): 628 s on 16 vCPUs (AMD EPYC)."]}